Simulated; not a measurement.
{"formula": "CsZnPdF5", "space_group": "Imma", "property": "effective masses", "method": {"name": "r²SCAN without spin–orbit coupling or phonons, as the bare bands' conductivity masses, averaged over each edge's carriers at 300 K", "program": "The DFT code and BoltzTraP2 26.3.1", "known_error": "We have no test on the edges of a gap that may lie between d levels, whose masses depend strongly on the functional."}, "notes": ["A carrier's mass is the harmonic mean over directions.", "The distance to the next band is the least at one k-point, among the states within 0.1 eV of the edge.", "Coordinates of k are in the reciprocal axes of the conventional cell."], "caution": "Some of these results are doubtful; see the notes after them.", "values": {"electron_mass_mₑ": 2.1, "electron_masses_by_direction_mₑ": {"along c": 1.2, "along b": 1.8, "along a": 17}, "electron_density_of_states_mass_mₑ": 2.8, "effective_density_of_conduction_states_at_300_K_per_cm3": 1.2e+20, "conduction_bottom_at": "zone-boundary point k = (0, 0, 1)", "distance_to_the_next_conduction_band_eV": 0.25, "hole_mass_mₑ": 1.3, "hole_masses_by_direction_mₑ": {"along a": 0.47, "along c": 7.8, "along b": 12}, "hole_density_of_states_mass_mₑ": 2.8, "effective_density_of_valence_states_at_300_K_per_cm3": 1.2e+20, "valence_top_at": "Γ", "distance_to_the_next_valence_band_eV": 0.89}, "structure": {"cell": {"a": 6.498, "b": 7.574, "c": 10.629}, "sites": [["Cs", "4e", 0, 0.25, 0.6155], ["Zn", "4a", 0, 0, 0], ["Pd", "4c", 0.25, 0.25, 0.25], ["F", "4e", 0, 0.25, 0.9318], ["F", "16j", 0.2311, 0.065, 0.12]], "relaxed_in": "r²SCAN", "starting_structure": "a calculated one, made by putting other elements into a structure from the Materials Project or the Crystallography Open Database and relaxing it with the learned potential PET-OMat"}, "ground_state": {"method": "r²SCAN", "program": "dft", "energy_above_hull_meV_per_atom": 0, "magnetic_order": "none"}, "notes_on_the_results": {"notes": ["The gap of these bands, 1.08 eV, is well under HSE06's with spin–orbit coupling, 2.91, so their edges may be other states than the real ones, or have other shapes.", "The remaining notes are on the crystal's structure and ground state.", "In our tests on compounds of Rh, Ir, Pd, Pt or Au with oxygen or a halogen, so narrow a gap in r²SCAN was typically 45 to 65% narrower than HSE06's, which may itself be too wide."]}, "run_times": {"this_property": ["r²SCAN single point with band energies, 5 runs (16 atoms, 45 k-points): from 6 s (bands at 48 k-points) to 23 s (bands at 320 k-points) on 16 vCPUs (AMD EPYC), summing to 80 s.", "BoltzTraP2, band interpolation and Boltzmann transport (16 atoms, 3 bands, 544 irreducible k-points): 4 s on 4 vCPUs (AMD EPYC).", "Together these used 22 vCPU-minutes."]}}